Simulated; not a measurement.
{"material": "amorphous As₃₇Ge₃₁S₃₂", "nominal_atomic_percent": {"As": 37.0, "Ge": 31.0, "S": 32.0}, "how_its_cells_were_made": "A learned potential (a NEP) cooled 6 melts of about 100 atoms (starting temperature 1200 K) at 0.7 K/ps, under 0.3 GPa, and another, PET-MAD, annealed them. VASP, in r²SCAN+rVV10 without spin, then relaxed each glass's atoms and volume at 0 K. The melts were cooled under a load, which was chosen to bring six trial glasses near their measured densities. So fast a quench leaves more disorder than a real glass has, and the composition may really crystallise or unmix.", "cell": "Number 2 of 6. One cell's values scatter about the glass's.", "atoms_in_the_cell": {"As": 38, "Ge": 32, "S": 33}, "structure": {"method": "A learned potential's quench, last relaxed in r²SCAN+rVV10 by our DFT code.", "cubic_cell_side_angstrom": 13.618, "positions_angstrom": {"As": [[13.4, 10.05, 13.1], [2.13, 11.72, 2.51], [7.84, 0.66, 7.45], [3.6, 8.04, 3.39], [6.69, 12.45, 6.28], [13.09, 2.34, 8.84], [8.0, 3.98, 13.03], [6.02, 2.26, 4.5], [1.96, 12.0, 8.04], [0.81, 1.73, 5.91], [13.04, 12.63, 11.06], [3.33, 8.45, 5.8], [4.28, 11.59, 1.24], [10.44, 7.07, 3.47], [0.83, 8.35, 5.95], [5.62, 13.42, 4.22], [2.13, 7.33, 11.31], [8.54, 3.56, 9.35], [0.06, 6.31, 3.15], [9.0, 5.18, 11.16], [8.88, 12.33, 5.07], [1.61, 3.55, 9.44], [3.99, 6.02, 6.42], [1.58, 4.45, 3.55], [1.2, 8.46, 2.77], [9.52, 1.04, 5.72], [11.37, 7.13, 5.71], [11.0, 5.51, 0.57], [0.39, 4.19, 5.69], [7.79, 13.11, 2.98], [1.12, 8.15, 0.31], [2.65, 8.2, 9.08], [0.57, 7.23, 8.12], [1.45, 11.31, 11.89], [1.01, 10.88, 6.07], [3.04, 11.33, 4.76], [8.29, 1.83, 3.69], [3.71, 5.58, 4.0]], "Ge": [[9.56, 5.88, 6.82], [2.24, 0.6, 2.73], [5.8, 3.28, 12.21], [9.08, 1.77, 12.92], [12.25, 11.73, 5.83], [11.25, 4.56, 11.95], [1.28, 10.22, 9.68], [7.78, 8.89, 7.34], [13.36, 6.11, 0.73], [6.27, 2.45, 6.93], [10.4, 3.64, 2.11], [3.5, 9.83, 13.16], [10.21, 10.0, 1.12], [6.11, 9.1, 10.47], [12.05, 2.31, 11.13], [3.61, 13.59, 13.55], [12.73, 11.79, 1.32], [1.8, 5.21, 7.41], [12.89, 1.42, 3.99], [5.42, 4.16, 2.53], [8.96, 8.95, 4.04], [8.8, 5.22, 3.39], [0.06, 13.47, 8.79], [10.62, 9.72, 5.76], [0.9, 5.23, 11.14], [4.31, 6.67, 12.23], [6.39, 4.64, 8.3], [2.19, 1.64, 12.15], [11.43, 10.28, 11.41], [5.71, 0.78, 12.46], [8.28, 7.65, 12.7], [4.54, 1.32, 9.53]], "S": [[2.71, 0.33, 10.28], [4.9, 8.09, 0.21], [3.91, 1.53, 1.6], [7.08, 8.65, 5.23], [10.5, 1.66, 1.04], [6.97, 5.94, 2.4], [2.71, 1.47, 4.75], [12.45, 6.07, 10.8], [0.32, 1.55, 2.04], [11.51, 3.21, 4.02], [9.51, 10.23, 7.66], [10.53, 8.42, 13.14], [12.72, 9.77, 9.41], [8.12, 4.74, 5.49], [0.9, 4.44, 13.27], [11.91, 13.0, 3.95], [4.42, 4.69, 13.32], [10.22, 1.0, 11.11], [8.18, 9.75, 2.08], [8.12, 9.46, 11.32], [5.82, 6.84, 10.57], [11.89, 9.89, 2.57], [8.34, 6.98, 8.35], [13.49, 0.87, 12.35], [4.93, 3.55, 10.09], [5.96, 9.67, 8.31], [11.78, 12.95, 7.62], [6.28, 0.26, 10.34], [4.3, 1.34, 7.38], [10.54, 11.97, 0.23], [4.55, 10.49, 11.15], [10.3, 4.15, 8.08], [7.58, 0.22, 13.52]]}}, "density": {"method": "The volume that VASP's r²SCAN+rVV10 gave after the learned potential's quench.", "known_error": "It was about 4% under the measured density in 32 chalcogenide glasses and films.", "g_per_cm3": 4.1}, "thermal_conductivity": {"method": "Calculated by the harmonic theory of Allen and Feldman, in r²SCAN+rVV10 without spin, by our plane-wave PAW DFT code. That relaxed the cell's atoms again at its volume, to 0.003 eV/Å, and found its force constants by perturbation theory, at 300 eV and Γ. They were interpolated to 4×4×4 wavevectors, with the long-ranged forces of the Born charges. A mode's diffusivity sums its couplings to the others by the heat flux, and we gave that sum's delta function a Gaussian's standard deviation of 0.53 meV, which is four spacings of the lower half of the modes. The modes have Bose–Einstein statistics, and the structure is frozen at every temperature. Anharmonicity, the long free paths of sound waves, any electrons' heat and a film's interfaces are left out.", "known_error": "It usually reads low, and it failed its check on changes. For about 35 chalcogenide glasses and films at room temperature, it gave a median of about 0.75 of the measured value, and 0.6 to 1.15 for eight in ten. Most bulk selenides read about 0.7, as did Ge₂Sb₂Te₅, the best-measured film, while one laboratory's films and two Te-rich glasses mostly read high. It followed the changes among bulk Ge–Ga–Se glasses, but among like tellurides it did worse than assuming none. Other temperatures are unchecked, and many such glasses soften or crystallise below 600 K.", "at_300_k_w_per_m_k": 0.219, "along_x_y_and_z_at_300_k_w_per_m_k": [0.199, 0.216, 0.241], "by_temperature_w_per_m_k": {"100 K": 0.186, "150 K": 0.204, "200 K": 0.212, "250 K": 0.216, "300 K": 0.219, "400 K": 0.221, "500 K": 0.222, "600 K": 0.223}}, "dielectric_response": {"method": "Perturbation theory in r²SCAN+rVV10 by our DFT code, on one shifted k-point, with the ions' part from the harmonic modes at Γ. One soft mode can dominate that part in a cell.", "known_error": "These weren't checked against measurements, and defect levels in a quenched cell's gap can inflate them. In 99 chalcogenide cells the electronic constant was a median 6% above that of a method in VASP, and the static one 9%. In this cell, the program warned that the k-points may be too few for this response.", "electronic_dielectric_constant": 10.7, "static_dielectric_constant": 17.2, "mean_born_charges_e": {"As": -0.14, "Ge": 2.21, "S": -1.99}}, "run_times": ["r²SCAN+rVV10 relaxation, perturbation theory with a field and Allen–Feldman sums in our DFT code (103 atoms): 703 s on 16 vCPUs (AMD EPYC)."]}